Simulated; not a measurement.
{"series": "Knocking atoms off bare Cu(100), then modified (added Cl: 8 in the cell, or 7.9 per nm²), along the normal", "what_changes": "the kicked atoms", "about": "These values are gathered from the members' own records, and the series may have further members that aren't given here. A pair of members is compared in the methods that have both. The methods disagree on it if two put it in opposite orders, each by more than any stated margin, and it's otherwise too close to tell if one is within that margin. Signs are counted likewise. A percentage is null where the mean size is within the margin. Agreement between methods doesn't show that they're right.", "quantities": [{"quantity": "the least kick that takes it off, in eV", "methods_and_checks": ["Molecular dynamics in r²SCAN in VASP, on few k-points, with each threshold found to within 3%. Where surfaces are compared, each has one site, chosen for its few bonds to the host, and beside a foreign atom if any is. It needn't be the easiest site. A group's atoms all get the same velocity, and the threshold for a recoil of just one of them could be quite different. A sample was searched again in other functionals. Three thresholds in r²SCAN were checked against electron-beam damage. A threshold's largest part is the energy to free an atom, which was checked by 24 elements' cohesive energies, without zero-point or spin–orbit terms. In r²SCAN those are a mean of 0.36 eV (6%) off, and the differences between elements 0.51 eV (25%), of which 94% have the right sign. The three thresholds meet the marks that were set beforehand, but those differences miss theirs, of 20%, so a comparison between elemental solids is rough."], "members": [{"member": "Cl from atom 80, with 4 bonds to Cu", "note": "Its own record lists doubts.", "r²SCAN": 3.41}, {"member": "Cu from atom 64, with 10 bonds to Cl and Cu", "note": "CuCl₂ leaves. Its own record lists doubts.", "r²SCAN": 6.17}, {"member": "CuCl from atom 64, with 12 bonds to Cl and Cu", "note": "It probably has to squeeze past another atom.", "r²SCAN": 6.36}]}, {"quantity": "the frozen removal energy, in eV", "methods_and_checks": ["In VASP, on few k-points. The energy to take the kicked atoms far away with every atom frozen, theirs and the slab's, as single points on the r²SCAN structure. The slab and the free atoms are each neutral, and each the lowest that a few starting spins led to. The other methods start from r²SCAN's electronic states, and only rVV10 has long-range dispersion. Nothing relaxes, so it's more than a desorption energy. It can't be measured."], "members": [{"member": "Cl from atom 80, with 4 bonds to Cu", "note": "Its own record lists doubts.", "r²SCAN": 3.24, "r²SCAN+rVV10": 3.47, "PBEsol": 3.51, "RPBE": 2.56}, {"member": "Cu from atom 64, with 10 bonds to Cl and Cu", "note": "Its own record lists doubts.", "r²SCAN": 4.24, "r²SCAN+rVV10": 4.55, "PBEsol": 4.57, "RPBE": 3.01}, {"member": "CuCl from atom 64, with 12 bonds to Cl and Cu", "r²SCAN": 4.55, "r²SCAN+rVV10": 5.05, "PBEsol": 4.85, "RPBE": 2.77}], "agreement": {"margin": 0.1, "all methods": {"on_each_member's_sign": {"agree": 3, "disagree": 0}, "on_each_pair's_order": {"agree": 2, "disagree": 1}}, "r²SCAN+rVV10 against r²SCAN": {"on_each_member's_sign": {"agree": 3, "disagree": 0}, "on_each_pair's_order": {"agree": 3, "disagree": 0}, "mean_difference": 0.347, "mean_absolute_difference_as_percent_of_the_mean_size": 8.6, "mean_absolute_difference_in_changes_between_members_as_percent_of_their_mean_size": 20.6}, "PBEsol against r²SCAN": {"on_each_member's_sign": {"agree": 3, "disagree": 0}, "on_each_pair's_order": {"agree": 3, "disagree": 0}, "mean_difference": 0.3, "mean_absolute_difference_as_percent_of_the_mean_size": 7.5, "mean_absolute_difference_in_changes_between_members_as_percent_of_their_mean_size": 4.6}, "RPBE against r²SCAN": {"on_each_member's_sign": {"agree": 3, "disagree": 0}, "on_each_pair's_order": {"agree": 2, "disagree": 1}, "mean_difference": -1.23, "mean_absolute_difference_as_percent_of_the_mean_size": 30.7, "mean_absolute_difference_in_changes_between_members_as_percent_of_their_mean_size": 84.0}}}]}